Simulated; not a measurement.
{"material": "amorphous SiO₂/largely crystalline HfO₂ with an oxide layer of 75% V and 25% Dy", "family": "dipole layers between amorphous silica and largely crystalline hafnia", "design": {"dopant": "V", "codopant": "Dy", "share": 25}, "added_cations_1e14_per_cm2": {"Dy": 1.81, "V": 5.44}, "method": "Learned potentials made this structure. NEP89 quenched the two films, and PET-MAD relaxed them, and then, with every mass set to 25 u, melted the middle of the stack at 5000 K, held it at 3200 K for 4.5 ps, cooled it to 1400 K in 9 ps and then to 100 K, and relaxed it. r²SCAN in our DFT code at 500 eV (PAW, Γ point, dipole correction) then relaxed it for up to 12 steps, towards 0.12 eV/Å. Atoms tagged 0 stayed where the potentials put them, and those tagged 2 moved as one body. The undoped stacks' and crystalline oxides' values were calculated beforehand in our DFT code, with the same PAW files. A threshold shift is the vacuum step of a blank, which is the same stack with a layer of HfO₂, less this stack's. The learned potential is poor for open 4f shells, so it melted Y in place of Dy, and only the DFT relaxation tells the two apart. There Dy is trivalent, with its 4f electrons held in the core, so their levels are left out of the gap.", "check_against_measurements": "This method missed its check: for six elements, differences between mean shifts were 0.32 V off, where 0.25 was allowed and predicting no change gives 0.44. That supports a large change's direction, and not its size. The other quantities are unchecked. Measured with Dy alone, in other stacks: about −0.25 V from a 1 nm cap, of which an unknown share reached the interface (Van Elshocht et al., Journal of Vacuum Science and Technology B 27, 209, 2009). No measured shift was compared for V.", "limits": "There is no silicon channel, gate metal or fixed charge, and the layer was put at the interface by hand. The potentials have no explicit long-range electrostatics. PET-MAD's energies favour large dipoles more than r²SCAN's do, so it probably exaggerates differences between layers. The slab's free faces can set its gap. The melt's height is fixed by an assumed volume for each oxide, which the added thickness mostly repeats.", "note": "This is one small glass. Its step scatters from glass to glass by 0.6 to 1.2 V, depending on the layer, so only the mean of many is a prediction. A state's shares are as our DFT code divides it among the atoms, and another division would give other shares.", "caution": "Some of these results are doubtful; see the notes after them.", "zero_of_the_shifts": "The blank only adds HfO₂ to HfO₂, which should shift nothing, yet its vacuum step lies 0.26 ± 0.05 V from that of the stack with no layer, for an unknown cause. So the zero of these shifts is unsure by about that much, and those from the blank were mostly more negative than the measured ones. This layer's mean shift is negative from the blank and positive from the stack with no layer, so the calculation doesn't show which way it moves a threshold.", "threshold_shift_of_all_cells_V": {"mean": -0.246, "standard_error": 0.07, "cells": 124, "mean_from_the_stack_with_no_layer": 0.017}, "r2SCAN": {"vacuum_step_hafnia_less_silica_eV": -2.148, "slab_gap_eV": 2.22, "highest_filled_state_shares": {"O": 0.96, "Si": 0.04, "Hf": 0.0, "Dy": 0.0, "V": 0.0}, "lowest_empty_state_shares": {"O": 0.25, "Si": 0.0, "Hf": 0.02, "Dy": 0.01, "V": 0.72}, "threshold_shift_V": 0.628, "largest_force_left_eV_per_angstrom": 0.095, "dopants": {"Dy": {"effective_coordination_number": 5.82, "oxygen_bond_angstrom": 2.303, "share_of_its_oxygens_on_Si": 0.45, "share_of_its_oxygens_on_Hf": 0.18}, "V": {"effective_coordination_number": 3.77, "oxygen_bond_angstrom": 1.719, "share_of_its_oxygens_on_Si": 0.14, "share_of_its_oxygens_on_Hf": 0.41}}, "Si_O_Si_bridges": 46, "oxygens_on_one_Si": 5, "O_O_bonds": 0}, "structure_from_the_learned_potentials": {"cell_angstrom": [10.5, 10.5, 30.0], "elements": "O Si O Si O O O Si O O Si Si O O Si Si O Si O Si O O O O O O Si O O Si Si O Si O O O O O O O O O Si O Si Si Si Si O O O O O O O O Si Si O O O O Si Si O O Si O O O O Si O O Hf O Hf O O O O O O O Hf Hf O Hf O O O O O O O O O O O Hf O Hf O O O Hf Hf O Hf O Hf O O O O Hf O O O O O Hf Hf Hf O Hf O Hf O O O O O Hf Hf O Hf Hf Hf O Hf O Hf O O Dy O O O O V O O V O V V O O O O V O O O O O O V Dy", "tags": "10011010111001110001011000111001110010000001100101111000100010110011111012112111111111122212211122222221211122212221212122211111222121122221112211111111111111111111111111", "positions_angstrom": [[5.022, 0.419, 11.736], [8.084, 5.656, 6.64], [2.458, 1.23, 7.836], [0.361, 1.737, 11.852], [4.062, 6.135, 9.985], [4.621, 7.228, 5.545], [2.427, 3.017, 9.9], [8.967, 0.831, 7.224], [3.667, 7.034, 12.408], [6.033, 8.625, 10.938], [2.745, 3.185, 11.484], [7.81, 8.662, 6.841], [7.625, 8.585, 8.474], [8.499, 7.224, 10.475], [2.997, 6.199, 11.223], [6.774, 9.363, 9.643], [8.011, 5.58, 8.268], [2.859, 3.557, 5.807], [8.404, 7.239, 6.313], [8.777, 7.142, 12.076], [5.014, 1.647, 7.282], [8.892, 8.564, 12.78], [8.379, 4.174, 13.336], [6.356, 9.006, 6.209], [0.539, 3.223, 8.004], [4.599, 8.04, 8.008], [5.511, 1.955, 11.324], [8.816, 4.685, 10.482], [7.896, 6.503, 15.16], [5.016, 5.669, 5.959], [3.93, 6.607, 8.434], [7.737, 10.352, 10.531], [1.224, 7.393, 9.244], [2.504, 4.764, 11.785], [9.648, 1.973, 6.275], [4.716, 5.544, 7.537], [0.771, 1.015, 10.462], [10.43, 6.488, 8.992], [6.643, 5.344, 5.875], [5.637, 10.237, 8.798], [2.336, 6.854, 8.192], [2.965, 3.714, 7.418], [6.07, 1.26, 8.429], [6.788, 2.414, 12.126], [4.466, 7.266, 13.744], [10.417, 3.417, 6.486], [4.815, 8.59, 6.479], [8.732, 10.011, 11.924], [9.85, 0.458, 8.518], [9.93, 9.489, 10.905], [7.259, 10.3, 12.925], [10.264, 3.232, 11.862], [1.745, 7.087, 10.741], [3.967, 4.629, 5.212], [7.546, 1.38, 7.782], [0.984, 8.976, 9.084], [5.906, 9.655, 12.218], [3.644, 0.997, 6.694], [3.87, 9.921, 6.264], [9.304, 4.615, 6.255], [4.289, 2.908, 11.751], [1.226, 3.705, 5.503], [8.955, 5.992, 9.514], [9.321, 4.51, 12.023], [8.76, 9.914, 6.436], [3.258, 1.998, 5.447], [0.142, 10.217, 9.691], [3.557, 7.49, 15.041], [5.808, 2.152, 9.736], [9.93, 6.006, 12.371], [9.594, 0.88, 12.582], [2.073, 2.758, 8.37], [7.19, 4.549, 18.098], [3.365, 9.163, 22.966], [8.677, 3.811, 19.297], [5.044, 5.694, 16.879], [1.613, 8.049, 23.252], [4.93, 8.427, 17.152], [10.376, 2.636, 19.109], [5.954, 0.155, 17.675], [8.615, 7.71, 21.177], [8.394, 5.268, 20.65], [5.162, 2.109, 21.034], [5.068, 7.863, 21.078], [3.255, 1.484, 20.556], [3.425, 6.4, 20.719], [1.775, 9.386, 14.416], [10.363, 0.136, 24.355], [8.612, 4.234, 24.781], [5.111, 4.233, 24.788], [1.638, 7.789, 21.065], [8.615, 1.428, 24.73], [1.615, 9.488, 24.778], [6.573, 9.971, 20.102], [5.249, 8.769, 13.506], [10.34, 8.088, 19.277], [10.362, 9.163, 22.965], [8.612, 9.485, 24.781], [5.112, 6.676, 24.731], [3.364, 5.383, 24.357], [10.36, 1.386, 22.77], [3.365, 0.132, 24.357], [1.61, 6.677, 24.724], [8.613, 2.632, 21.086], [1.609, 1.429, 24.727], [0.042, 1.262, 20.647], [10.386, 6.459, 20.539], [1.604, 0.004, 20.91], [6.863, 0.134, 24.357], [3.365, 3.914, 22.966], [8.611, 2.798, 23.255], [3.614, 10.245, 19.443], [6.859, 3.914, 22.967], [3.365, 1.386, 22.775], [5.113, 9.484, 24.784], [1.588, 4.082, 18.716], [6.858, 6.637, 22.775], [1.747, 5.309, 20.423], [6.86, 9.165, 22.965], [1.571, 2.557, 21.208], [10.362, 6.636, 22.77], [8.612, 8.049, 23.254], [6.861, 5.382, 24.359], [1.724, 9.145, 19.412], [7.434, 0.548, 15.673], [8.457, 8.964, 19.61], [1.989, 8.707, 17.149], [5.145, 8.953, 19.084], [1.616, 4.235, 24.78], [3.364, 6.637, 22.773], [5.116, 1.427, 24.733], [3.366, 7.628, 19.068], [8.614, 6.674, 24.725], [6.706, 6.396, 20.688], [3.397, 7.022, 16.968], [10.364, 3.912, 22.966], [5.113, 8.046, 23.256], [1.614, 2.798, 23.253], [10.364, 5.383, 24.354], [1.18, 2.798, 16.984], [7.0, 1.293, 20.693], [5.439, 6.03, 14.089], [5.112, 2.796, 23.257], [6.861, 1.388, 22.773], [10.204, 5.145, 18.943], [7.622, 2.066, 13.933], [1.864, 2.133, 12.398], [5.331, 1.538, 14.65], [0.59, 0.324, 18.669], [8.544, 9.994, 17.819], [1.858, 9.958, 15.873], [0.433, 0.428, 16.03], [7.401, 6.426, 12.596], [0.109, 1.596, 17.366], [4.998, 2.954, 17.01], [6.03, 4.361, 16.852], [4.099, 2.148, 15.656], [3.387, 0.468, 16.022], [3.216, 3.19, 14.878], [2.36, 5.455, 17.561], [3.008, 2.763, 19.107], [7.17, 5.573, 14.111], [7.483, 1.994, 18.836], [5.066, 5.32, 20.447], [6.79, 4.013, 15.32], [6.906, 7.641, 19.113], [8.894, 0.071, 20.709], [9.045, 2.102, 16.906], [7.549, 0.764, 17.383], [5.455, 9.882, 15.597]]}, "structure_after_r2SCAN": {"cell_angstrom": [10.5, 10.5, 30.0], "elements": "O Si O Si O O O Si O O Si Si O O Si Si O Si O Si O O O O O O Si O O Si Si O Si O O O O O O O O O Si O Si Si Si Si O O O O O O O O Si Si O O O O Si Si O O Si O O O O Si O O Hf O Hf O O O O O O O Hf Hf O Hf O O O O O O O O O O O Hf O Hf O O O Hf Hf O Hf O Hf O O O O Hf O O O O O Hf Hf Hf O Hf O Hf O O O O O Hf Hf O Hf Hf Hf O Hf O Hf O O Dy O O O O V O O V O V V O O O O V O O O O O O V Dy", "tags": "10011010111001110001011000111001110010000001100101111000100010110011111012112111111111122212211122222221211122212221212122211111222121122221112211111111111111111111111111", "positions_angstrom": [[5.071, 0.444, 11.777], [8.084, 5.656, 6.64], [2.458, 1.23, 7.836], [0.409, 1.745, 11.815], [4.082, 6.159, 9.995], [4.621, 7.228, 5.545], [2.432, 3.022, 9.9], [8.967, 0.831, 7.224], [3.703, 7.003, 12.467], [6.052, 8.637, 10.942], [2.768, 3.203, 11.477], [7.81, 8.662, 6.841], [7.625, 8.585, 8.474], [8.518, 7.25, 10.466], [3.024, 6.221, 11.238], [6.782, 9.371, 9.638], [8.011, 5.58, 8.268], [2.859, 3.557, 5.807], [8.404, 7.239, 6.313], [8.844, 7.15, 12.053], [5.014, 1.647, 7.282], [8.926, 8.568, 12.777], [8.514, 4.176, 13.323], [6.356, 9.006, 6.209], [0.539, 3.223, 8.004], [4.599, 8.04, 8.008], [5.544, 1.98, 11.34], [8.823, 4.711, 10.472], [8.049, 6.491, 15.136], [5.016, 5.669, 5.959], [3.93, 6.607, 8.434], [7.744, 10.352, 10.549], [1.231, 7.392, 9.249], [2.521, 4.779, 11.779], [9.648, 1.973, 6.275], [4.716, 5.544, 7.537], [0.825, 1.0, 10.445], [10.43, 6.488, 8.992], [6.643, 5.344, 5.875], [5.637, 10.237, 8.798], [2.336, 6.854, 8.192], [2.965, 3.714, 7.418], [6.07, 1.26, 8.429], [6.817, 2.455, 12.144], [4.584, 7.25, 13.754], [10.417, 3.417, 6.486], [4.815, 8.59, 6.479], [8.765, 10.014, 11.916], [9.85, 0.458, 8.518], [9.954, 9.502, 10.899], [7.313, 10.308, 12.948], [10.311, 3.234, 11.762], [1.777, 7.118, 10.75], [3.967, 4.629, 5.212], [7.546, 1.38, 7.782], [0.984, 8.976, 9.084], [5.953, 9.67, 12.217], [3.644, 0.997, 6.694], [3.87, 9.921, 6.264], [9.304, 4.615, 6.255], [4.31, 2.924, 11.745], [1.226, 3.705, 5.503], [8.953, 6.011, 9.502], [9.399, 4.527, 11.979], [8.76, 9.914, 6.436], [3.258, 1.998, 5.447], [0.162, 10.222, 9.676], [3.792, 7.483, 15.128], [5.831, 2.14, 9.75], [10.015, 6.025, 12.316], [9.631, 0.9, 12.559], [2.073, 2.758, 8.37], [7.615, 4.417, 18.074], [3.822, 9.058, 23.024], [9.096, 3.72, 19.317], [5.413, 5.594, 16.936], [2.07, 7.944, 23.309], [5.362, 8.334, 17.168], [10.809, 2.549, 19.171], [6.365, 0.056, 17.698], [9.053, 7.626, 21.226], [8.805, 5.178, 20.663], [5.614, 2.019, 21.105], [5.519, 7.782, 21.135], [3.716, 1.393, 20.606], [3.876, 6.323, 20.772], [1.977, 9.205, 14.464], [10.821, 0.031, 24.412], [9.069, 4.128, 24.838], [5.568, 4.128, 24.845], [2.094, 7.699, 21.126], [9.072, 1.322, 24.787], [2.072, 9.382, 24.836], [7.014, 9.892, 20.14], [5.362, 8.747, 13.507], [10.786, 7.991, 19.343], [10.82, 9.058, 23.023], [9.069, 9.38, 24.838], [5.57, 6.571, 24.788], [3.822, 5.278, 24.414], [10.817, 1.281, 22.827], [3.822, 0.027, 24.415], [2.067, 6.572, 24.781], [9.055, 2.548, 21.129], [2.066, 1.324, 24.784], [0.493, 1.173, 20.705], [10.832, 6.366, 20.585], [2.055, -0.088, 20.982], [7.32, 0.029, 24.414], [3.823, 3.808, 23.023], [9.068, 2.693, 23.312], [4.06, 10.165, 19.485], [7.316, 3.809, 23.024], [3.822, 1.281, 22.832], [5.571, 9.379, 24.841], [2.027, 3.984, 18.794], [7.315, 6.532, 22.832], [2.196, 5.227, 20.487], [7.318, 9.06, 23.022], [2.021, 2.47, 21.26], [10.82, 6.53, 22.828], [9.069, 7.944, 23.312], [7.319, 5.277, 24.416], [2.172, 9.066, 19.473], [7.828, 0.568, 15.708], [8.91, 8.884, 19.645], [2.365, 8.605, 17.252], [5.592, 8.878, 19.101], [2.073, 4.13, 24.838], [3.821, 6.531, 22.83], [5.574, 1.322, 24.79], [3.824, 7.554, 19.124], [9.071, 6.569, 24.782], [7.15, 6.334, 20.738], [3.795, 6.949, 17.04], [10.821, 3.806, 23.023], [5.57, 7.941, 23.313], [2.072, 2.692, 23.31], [10.821, 5.278, 24.411], [1.638, 2.705, 17.058], [7.449, 1.201, 20.747], [5.569, 6.011, 14.086], [5.569, 2.691, 23.315], [7.319, 1.283, 22.83], [10.643, 5.051, 19.003], [7.787, 2.063, 13.879], [1.888, 2.153, 12.4], [5.66, 1.441, 14.694], [1.014, 0.239, 18.761], [8.949, 9.92, 17.846], [2.224, 9.786, 15.903], [0.868, 0.322, 16.143], [7.502, 6.387, 12.584], [0.543, 1.521, 17.446], [5.359, 2.823, 17.049], [6.374, 4.242, 16.897], [4.42, 2.006, 15.715], [3.772, 0.286, 15.999], [3.524, 3.031, 14.929], [2.788, 5.37, 17.663], [3.466, 2.672, 19.17], [7.303, 5.55, 14.109], [7.881, 1.901, 18.883], [5.516, 5.25, 20.494], [7.014, 3.969, 15.31], [7.356, 7.57, 19.152], [9.336, -0.016, 20.753], [9.489, 2.041, 17.002], [7.952, 0.698, 17.42], [5.894, 9.795, 15.586]]}, "notes_on_the_results": {"known_limit": "Where our DFT code holds a lanthanide's 4f shell in the core, it uses pslibrary's PAW files with an added f projector. That projector was set by agreement with VASP, so a repeat in VASP isn't wholly independent. "}, "run_times": ["melt and quench of 2 cells with the learned potential PET-MAD, 64 runs (170 atoms): 2,067 to 5,485 s each on 4 vCPUs (AMD EPYC, Intel Xeon).", "r²SCAN relaxation in our DFT code, 127 runs (170 atoms): 118 to 1,572 s each on 16 vCPUs (AMD EPYC, Intel Xeon).", "HSE06 single point in our DFT code, 4 runs (170 atoms): 917 to 1,765 s each on 16 vCPUs (AMD EPYC, Intel Xeon)."]}